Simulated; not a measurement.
{"fragment": "IrCl3", "formula": "IrCl3", "covered_by": "I*, 13 in the cell, or 8.3 a nm²", "face": "IrSi(011)", "about": "Part of a network of reactions for the thermal atomic layer deposition of IrSi on itself. The slab was cut from the crystal at rev-vdW-DF2's lattice (a = 5.556, b = 3.295, c = 6.265 Å), and is 7.4 Å thick, with its lowest 50% of atoms held and Si outermost. In rev-vdW-DF2 it had the lowest surface energy, by only 1 to 3%, of 38 endings of 9 low-index faces that aren't polar, each in its smallest cell, at chemical potentials midway between those of the film's equilibria with its two neighbouring solids. In rev-vdW-DF2's tests of this slab with Cl, CO and an adatom, a finer k-mesh than the energies' moved an energy of adsorption by up to 0.03 eV (1.6%), and more held layers by 0.07 eV (4.1%), where the percentages are of those energies' mean size.", "method": "Plane-wave PAW DFT in our DFT code. rev-vdW-DF2 made the structures and vibrations, from starts that learned potentials proposed, and r²SCAN+rVV10, optB88-vdW and RPBE are single points on those structures. optB88-vdW is close kin to rev-vdW-DF2, so their agreement shows little. RPBE has no dispersion, so it binds large fragments too weakly, to the slab and to each other. A star marks what is adsorbed. Energies are electronic, with no zero-point energy unless they say so. PET-MAD ran with D3 dispersion. The slab is Ir48Si48, with its lowest 48 atoms held, in a cell of 1.57 nm² by 25 Å, with a dipole correction. Its k-mesh is 2×2 shifted for structures and 2×2 shifted for energies, which are extrapolated from a Gaussian smearing of 0.2 eV. Each energy had a search for lower electronic states. rev-vdW-DF2's also tested for a magnet, and the other methods have spin only where it found one. In a bond or a structure the slab's atoms are marked (s) and the layer's (l), and z is from the slab's highest atom under the layer alone. Atoms count as bonded within 1.22 times the sum of their covalent radii plus 0.1 Å, and hollows of different stacking aren't told apart. Wavenumbers are with the slab held still, so by the reduced mass the stretch of a bond to one of its atoms is too low, by up to about half where that atom is much the lighter. The layer is held still too, so the stretch of a heavy atom's bond to one of its light atoms can be several times too low. The layer's copies are spectators, and whatever the equation names is added to them. Every structure has that same count, which stay whole on the slab but are arranged anew, and its energy is taken against the layer alone, as its own search arranged it, which needn't be the lowest way. What is added can squeeze the spectators into the rest of a small cell, which can cost more than on a wide face at this coverage. Only a metal atom that is added, bare or in a complex, may bond to spectators, and not if one of its ligands is their like. Any other bond to one counts as another species, and so as another step. Whether such a layer would form, or last at a process's temperature, isn't tested here.", "the_layer_alone_in_rev-vdW-DF2": {"copies_by_their_bonds": {"I to 1 Si": 6, "I to 2 Ir and 1 Si": 5, "I to 2 Ir": 2}}, "known_errors": ["Against 9 binding energies of H, O and small molecules on Ru, Rh and Ir, derived from measurements, the mean absolute error was 0.33 eV (29% of the mean size) in rev-vdW-DF2, 0.49 (43%) in r²SCAN+rVV10, 0.33 (29%) in optB88-vdW and 0.29 (25%) in RPBE. In rev-vdW-DF2, all of them were too strong. RPBE's error is mostly that of NH₃ and two alkanes, which it binds too weakly or not at all. In rev-vdW-DF2, 7 differences between them of over 0.2 eV (0.61 on average) were 25% off, and 100% had the right sign. So rev-vdW-DF2 missed our pass mark (0.2 eV and 25%, with differences under 50% off and 85% right in sign). Trends between faces are barely tested. No measured case had a halogen, a precursor or a large ligand, or was on Mo or a compound.", "In all 26 whole reactions that were checked against tabulated enthalpies (of metal halides, carbonyls and RuO₄), all four methods put the way from the gaseous precursor to the film too far uphill, by a mean 1.6 to 1.9 eV a molecule (47% to 57% of the mean size). Their spread doesn't show this error, and how it's shared among the steps is unknown.", "That check is of clean faces. Among spectators only two values were checked, water's binding among O on Ru and CO's barrier to burning among O on Rh (with 0.44 of a layer, against the measured 0.5), and the mean absolute error was 0.18 eV (20% of the mean size) in rev-vdW-DF2, 0.33 (37%) in r²SCAN+rVV10, 0.18 (21%) in optB88-vdW and 0.27 (30%) in RPBE. These are too few for a pass.", "A lower arrangement may exist. A fragment that is no step's reactant has seldom had such a start.", "Of 161 random states and tops on covered faces, a search twice as long from another seed found one lower by over 0.1 eV for 29 (18%), by 1.12 eV at most, and only a higher one for 25. It found one for 1 of the 2 that had none.", "In 14 random cases with no spin in the narrower cells, VASP's r²SCAN+rVV10 gave the saddles' heights over their two ends within 0.008 eV of this program's on average (1.0% of their mean size), and 0.04 eV at worst."], "search": "The learned potential PET-MAD relaxed 56 starts, and then 32 changes to the lowest. The starts brought the free molecule down onto the layer or into a hole in it, or took its poses from the clean face, so a lower form may lie behind a barrier. Some were set aside, as two spectators came within bonding distance (27 starts); a spectator rose out of contact with the slab (6 starts); it broke up (2 starts). Another learned potential relaxed the lowest again. DFT relaxed 5 of the proposed structures.", "reaction": "IrCl3(g) → IrCl3*", "its_energy_eV": {"covered": {"rev-vdW-DF2": -2.64, "r²SCAN+rVV10": -2.65, "optB88-vdW": -2.31, "RPBE": -0.12, "range": "2.53 eV, 131% of their mean size (0.34 eV without RPBE)", "signs": "agree"}, "clean": {"rev-vdW-DF2": -4.75, "r²SCAN+rVV10": -4.98, "optB88-vdW": -4.71, "RPBE": -3.36}}, "rise_from_the_clean_face_eV": {"rev-vdW-DF2": 2.11, "r²SCAN+rVV10": 2.33, "optB88-vdW": 2.4, "RPBE": 3.24, "range": "1.13 eV, 45% of their mean size (0.29 eV without RPBE)", "signs": "agree"}, "in_rev-vdW-DF2": {"bonded": "Ir to 2 Ir and 2 Si; Cl to 1 Si; Ir to a spectator's I", "bonded_on_the_clean_face": "Ir to 2 Ir and 2 Si; Cl to 1 Si; Cl to 1 Ir", "bonds_to_the_slab_Å": {"Ir1–Si(s)": [2.29, 2.39], "Ir1–Ir(s)": [2.8, 2.92], "Cl4–Si(s)": [2.38]}, "own_bonds_Å": {"Ir1–Cl2": 2.37, "Ir1–Cl3": 2.34, "Ir1–Cl4": 2.57}, "bader_charge_e": -1.65, "bader_charges_e": {"Ir1": -0.22, "Cl2": -0.46, "Cl3": -0.42, "Cl4": -0.56}, "work_function_eV": {"the_layer_alone": 4.99, "with_it": 5.28}, "wavenumbers_cm-1": "66 77 100 110 133 136 153 163 185 243 290 317", "to_the_nearest_spectators_Å": ["Ir1–I(l) 2.72", "Cl4–I(l) 3.27", "Cl4–I(l) 3.29"], "structure_Å": "Ir1 0.00 0.00 1.31; Cl2 1.01 0.63 3.35; Cl3 -1.94 1.04 2.12; Cl4 -1.09 -2.08 2.34; Ir(s) 1.24 -0.58 -1.27; Ir(s) -1.41 0.37 -1.08; Si(s) 0.57 1.61 -0.22; Si(s) -0.86 -1.80 -0.01; I(l) 2.16 -1.65 1.39; I(l) -3.07 -4.68 2.55; I(l) 0.41 -4.79 1.24"}, "doubts": ["Some of these results are doubtful; see the notes after them."], "notes_on_the_results": {"doubts": ["On PET-MAD 8 of 56 starts of IrCl3* broke up, so it may split where it reaches the slab, as most of those starts put it in a ready hole in the layer. Its state is only the lowest that stayed whole.", "IrCl3* on the clean face is 0.27 eV higher in rev-vdW-DF2 in the lowest pose found with no bond past the usual limit.", "In rev-vdW-DF2 2 of 6 starts of IrCl3* on the clean face didn't stay as they were. The lowest of those became IrCl* + 2 Cl*, 1.14 eV below the given state, which may be short-lived.", "On PET-MAD 63 of 112 starts of IrCl3* on the clean face broke up, so it may split as it lands. Its state is only the lowest that stayed whole."]}, "run_times": ["a search for a fragment's layers with the learned potential PET-MAD (116 atoms): 2,342 s on 16 vCPUs (AMD EPYC).", "anneals by molecular dynamics, and relaxations with a learned potential, and not DFT (109 atoms): 118 s on one shared H100.", "relaxations with a learned potential, and not DFT, 2 runs (109 to 113 atoms): 2 s each on one shared H100.", "rev-vdW-DF2 relaxation of a slab in our DFT code, 10 runs (109 to 113 atoms): 186 to 886 s each on 16 vCPUs (AMD EPYC, Intel Xeon).", "rev-vdW-DF2 single point on a slab in our DFT code, with a search for lower electronic states, 4 runs (109 to 113 atoms): 39 to 500 s each on 16 vCPUs (AMD EPYC, Intel Xeon).", "a search for a fragment's poses with the learned potential PET-MAD (100 atoms): 922 s on 16 vCPUs (AMD EPYC).", "a search for a fragment's poses among spectators with the learned potential PET-MAD (113 atoms): 606 s on 16 vCPUs (AMD EPYC).", "a search for spectators' places around a held fragment with the learned potential PET-MAD (113 atoms): 181 s on 16 vCPUs (AMD EPYC).", "r²SCAN+rVV10 single point on a slab in our DFT code, with a search for lower electronic states, 2 runs (109 to 113 atoms): 160 to 168 s each on 16 vCPUs (AMD EPYC).", "optB88-vdW single point on a slab in our DFT code, with a search for lower electronic states, 2 runs (109 to 113 atoms): 56 to 73 s each on 16 vCPUs (AMD EPYC, Intel Xeon).", "RPBE single point on a slab in our DFT code, with a search for lower electronic states, 2 runs (109 to 113 atoms): 26 to 87 s each on 16 vCPUs (AMD EPYC, Intel Xeon).", "rev-vdW-DF2 force constants of an adsorbate by finite differences in our DFT code (113 atoms): 779 s on 16 vCPUs (Intel Xeon)."]}